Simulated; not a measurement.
{"formula": "Ba6N3Br2Cl", "space_group": "C2/m", "property": "Bader charges", "method": {"name": "r²SCAN+rVV10, with Bader's analysis of the density", "program": "our DFT code", "known_error": "In our tests on over 100 crystals, our DFT code's and VASP's mean charges of an element differed by 0.01 e in the median, and by about 0.3 e at most, in perchlorates, where our DFT code's match a calculation with all the electrons."}, "notes": ["A Bader charge is not an oxidation state: in a salt it's usually smaller, and in an alloy it also counts how the atoms share the space.", "Our own script averages the atoms' charges, and gives any maximum of the density on a bond between two like atoms of a non-metal or metalloid to those atoms.", "The remaining notes are on the crystal's structure and ground state.", "The gap in r²SCAN+rVV10 is typically 20 to 30% too narrow, by our tests."], "values": {"mean_charges_e": {"Ba": 1.35, "N": -1.86, "Br": -0.82, "Cl": -0.85}, "mean_basin_volumes_Å3": {"Ba": 27.6, "N": 21.6, "Br": 37.7, "Cl": 34.0}}, "structure": {"cell": {"a": 19.56, "b": 4.099, "c": 9.105, "beta": 111.48}, "sites": [["Ba", "4i", 0.1515, 0, 0.1199], ["Ba", "4i", 0.1797, 0, 0.5484], ["Ba", "4i", 0.4866, 0, 0.7806], ["N", "2a", 0, 0, 0], ["N", "4i", 0.3346, 0, 0.6645], ["Br", "4i", 0.333, 0, 0.1654], ["Cl", "2c", 0, 0, 0.5]], "relaxed_in": "r²SCAN+rVV10", "starting_structure": "a calculated one from the Alexandria database"}, "ground_state": {"method": "r²SCAN+rVV10", "program": "our DFT code", "energy_above_hull_meV_per_atom": 3, "magnetic_order": "none"}, "run_times": {"this_property": ["Our DFT code, r²SCAN+rVV10 single point with Bader charges (12 atoms, 108 k-points): 20 s on 16 vCPUs (Intel Xeon)."]}}